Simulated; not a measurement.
{"formula": "BaSr2CaSe4", "space_group": "P2/m", "property": "lattice thermal conductivity", "of": {"temperature_K": 300}, "method": {"name": "the phonons' Boltzmann equation with three-phonon, four-phonon and isotope scattering, and wave-like tunnelling between branches, on forces from r²SCAN+rVV10", "program": "The DFT code, phono3py 4.13 and FourPhonon 1.3, with our own scripts for the force constants", "known_error": "In our test of r²SCAN near 300 K on 44 crystals that are bonded in three dimensions, it lay typically 13% above single crystals' measured values and 50% above polycrystals', and one in ten was off by a factor of 2."}, "notes": ["Ba and Sr are ordered here on sites with like surroundings, over which a real sample may mix them at random. The conductivity is the ordered model's. Scattering by disorder is left out, so the disordered alloy's may be several times lower, above all where it mixes unlike masses.", "The conductivity is a mean over directions, for the perfect lattice as it is at 0 K, whether or not that survives to this temperature.", "The force constants were fitted to the forces in 178 randomly displaced supercells, with Born charges found by perturbation theory with r²SCAN.", "The strongest bonds set the cubic forces' share, which says little of a loosely held atom.", "The carriers' medians are weighted by the heat that each mode carries, and that of the free path needn't be the product of the other two. These medians follow whichever modes still carry the heat, so more scattering can raise them.", "Branches are counted from the lowest at each wavevector.", "The phonons' mesh has 1,377 wavevectors, and a listed mode's share of the heat is that of all its equivalent wavevectors together. The modes nearest Γ also stand for the longer waves that the mesh misses, so their shares, and those of the lowest frequencies, depend on the mesh.", "Tunnelling between branches is in the conductivity, and is left out of the shares of the heat and of the medians.", "An element's sites are numbered in the order in which the structure lists them.", "Wavevectors q are in the reciprocal axes of the conventional cell.", "The remaining notes are on the crystal's structure and ground state.", "The gap in r²SCAN+rVV10 is typically 20 to 30% too narrow, by our tests."], "structure": {"cell": {"a": 7.671, "b": 4.43, "c": 7.68, "beta": 109.43}, "sites": [["Ba", "1a", 0, 0, 0], ["Sr", "1e", 0.5, 0.5, 0], ["Sr", "1g", 0.5, 0, 0.5], ["Ca", "1f", 0, 0.5, 0.5], ["Se", "2m", 0.2462, 0, 0.737], ["Se", "2n", 0.2553, 0.5, 0.2639]], "relaxed_in": "r²SCAN+rVV10", "starting_structure": "a calculated one from the Alexandria database"}, "values": {"conductivity_W_per_m_K": 4.9, "conductivity_by_axis_W_per_m_K": {"a": 4.7, "b": 5.3, "c": 4.7}, "isotopically_pure_conductivity_W_per_m_K": 5.0, "conductivity_in_100_nm_grains_W_per_m_K": 3.2, "conductivity_by_axis_within_one_100_nm_grain_W_per_m_K": {"a": 3.0, "b": 3.5, "c": 3.0}, "frequency_below_which_heat_is_carried_in_100_nm_grains_cm-1": {"50%": 63, "90%": 113}, "percent_of_heat_by_the_lowest_three_branches_in_100_nm_grains": 63, "lattice_thermal_diffusivity_mm2_per_s": 3.7, "isochoric_heat_capacity_MJ_per_m3_K": 1.31, "heat_carriers": {"median_free_path_nm": 31, "median_speed_km_per_s": 2.1, "median_lifetime_ps": 15, "percent_of_heat_capacity_that_carries_half_the_heat": 2.6}, "frequency_below_which_heat_is_carried_cm-1": {"50%": 51, "90%": 101}, "percent_of_heat_by_frequency_cm-1": {"0 to 20": 16, "20 to 40": 22, "40 to 60": 23, "60 to 80": 20, "80 to 100": 9, "100 to 120": 5, "120 to 140": 2, "over 140": 4}, "percent_of_heat_by_branch": {"1": 37, "2": 19, "3": 18, "4": 4, "5": 4, "6": 2, "7 to 24": 15}, "modes_that_carry_the_most_heat": [{"branch": 1, "at": "q = (0, 1/17, 0)", "equivalent_wavevectors": 2, "frequency_cm-1": 10, "speed_km_per_s": 2.1, "lifetime_ps": 750, "percent_of_heat": 2.9}, {"branch": 1, "at": "q = (0, 1/17, 1/9)", "equivalent_wavevectors": 4, "frequency_cm-1": 14, "speed_km_per_s": 2.1, "lifetime_ps": 350, "percent_of_heat": 2.5}, {"branch": 1, "at": "q = (1/9, 1/17, 0)", "equivalent_wavevectors": 4, "frequency_cm-1": 14, "speed_km_per_s": 2.1, "lifetime_ps": 320, "percent_of_heat": 2.3}, {"branch": 2, "at": "q = (1/9, 0, −1/9)", "equivalent_wavevectors": 2, "frequency_cm-1": 13, "speed_km_per_s": 2.1, "lifetime_ps": 470, "percent_of_heat": 2.1}, {"branch": 1, "at": "q = (1/9, 0, −1/9)", "equivalent_wavevectors": 2, "frequency_cm-1": 13, "speed_km_per_s": 2.1, "lifetime_ps": 440, "percent_of_heat": 1.9}, {"branch": 3, "at": "q = (0, 0, 1/9)", "equivalent_wavevectors": 2, "frequency_cm-1": 21, "speed_km_per_s": 4.1, "lifetime_ps": 91, "percent_of_heat": 1.5}, {"branch": 3, "at": "q = (1/9, 0, 0)", "equivalent_wavevectors": 2, "frequency_cm-1": 21, "speed_km_per_s": 4.0, "lifetime_ps": 87, "percent_of_heat": 1.4}, {"branch": 1, "at": "q = (1/9, 1/17, 1/9)", "equivalent_wavevectors": 4, "frequency_cm-1": 20, "speed_km_per_s": 2.1, "lifetime_ps": 190, "percent_of_heat": 1.1}], "heat_capacity_weighted_anharmonic_linewidth_percent_of_frequency": 1.2, "cubic_forces_at_classical_thermal_displacements_percent_of_harmonic": 18, "four_phonon_percent_of_heat_carrying_phonons_scattering": 11, "tunnelling_percent_of_conductivity": 3}, "ground_state": {"method": "r²SCAN+rVV10", "program": "dft", "energy_above_hull_meV_per_atom": 40, "magnetic_order": "none"}, "notes_on_the_results": {"notes": ["The conductivity would be 17% higher without four-phonon scattering, and unchanged in the relaxation-time approximation.", "Our own correction for the longest sound waves, which phono3py's mesh samples poorly, gives 8% of the conductivity.", "The grains' walls are taken to scatter every phonon. The conductivity in grains includes 0.16 W/(m K) of tunnelling, which was calculated again with the walls' scattering added to the modes' widths. The values by axis within one grain include tunnelling.", "Tunnelling isn't calculated again for the mean values without four-phonon scattering and with one isotope of each element, but is held at 0.16 W/(m K).", "By the fitted force constants, the lowest optical mode at Γ is 65 cm⁻¹, with 49% of its kinetic energy on Se (36% on Se1 and 13% on Se2), 24% on Sr (17% on Sr1) and 24% on Ba; and the lowest mode of the waves that double the cell, at q = (1/2, 0, 1/2), is 44 cm⁻¹, moving the atoms mostly along b, with 42% of its kinetic energy on Ba, 38% on Se (37% on Se2) and 21% on Sr (21% on Sr2). A mode can be low because its atoms are heavy, so these shares needn't show which atom is held most loosely.", "A separate calculation of its harmonic spectrum, by frozen waves, found no imaginary mode at its own wavevectors."]}, "run_times": {"this_property": ["Drawing of randomly displaced supercells: 1 s on 4 vCPUs (AMD EPYC).", "r²SCAN+rVV10 single point, 156 runs: from 7 s (32 atoms, 2×2×2 k-mesh) to 25 s (24 atoms, 3×3×3 k-mesh) on 16 vCPUs, summing to 31 min.", "r²SCAN+rVV10 single point, 26 runs (24 atoms): from 13 s to 20 s (both of those: 2×2×2 k-mesh) on 4 vCPUs (AMD EPYC), summing to 7.5 min.", "r²SCAN DFPT permittivity and Born charges with their ground state (8 atoms, 54 k-points, further k-points of its own for the field's response): 23 s on 16 vCPUs (AMD EPYC).", "phono3py and FourPhonon, phonon Boltzmann transport with three-phonon scattering and randomly sampled four-phonon processes, after a fit of force constants to given forces (8 atoms, 1,377 three-phonon q-points): 5.5 min on 16 vCPUs (AMD EPYC).", "Together these used 10 vCPU-hours."]}}